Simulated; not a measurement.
{"formula": "Sc2Co3Ir", "space_group": "P6_3/mmc", "property": "magnetic ordering temperature, exchange couplings and magnons", "method": {"name": "r²SCAN linear response, with a classical Monte Carlo", "program": "The DFT code and UppASD 6.0.2"}, "notes": ["The spins are turned slightly, with all the electrons free to relax, and the energy is mapped on E = −Σ J e·e over pairs of unit vectors, so a positive J favours parallel spins.", "The Curie–Weiss temperature is much rougher than an ordering temperature, and can have the wrong sign where couplings compete.", "A coupling's neighbours are the number of such pairs that an atom of its first site has, on average.", "The values leave out spin–orbit coupling.", "The remaining notes are on the crystal's structure and ground state.", "r²SCAN puts the magnetic metals Cr, Fe and Co too low in energy beside many of their compounds, so one that has been made can seem unstable, most of all where that element is among its competing phases.", "r²SCAN can give a metal moments that are too large, or that the real one lacks, and can choose the wrong order."], "caution": "Some of these results are doubtful; see the notes after them.", "values": {"neel_temperature_K": 929, "mean_field_temperature_K": 1450, "curie_weiss_temperature_K": 1260, "model_keeps_the_order": true, "magnon_bandwidth_meV": 900, "fastest_magnon_speed_km_per_s": 49, "slowest_magnon_speed_km_per_s": 30, "mean_spins_with_what_they_induce_μB": {"Co": 1.16}, "chief_couplings": [{"pair": "Co–Co", "distance_Å": 2.35, "neighbours": 2, "spins": "parallel", "J_meV": 99.8}, {"pair": "Co–Co", "distance_Å": 2.47, "neighbours": 2, "spins": "parallel", "J_meV": 50.8}, {"pair": "Co–Co", "distance_Å": 4.18, "neighbours": 4, "spins": "parallel", "J_meV": 5.5}, {"pair": "Co–Co", "distance_Å": 4.82, "neighbours": 4, "spins": "parallel", "J_meV": 5.8}, {"pair": "Co–Co", "distance_Å": 4.82, "neighbours": 2, "spins": "parallel", "J_meV": 0.5}, {"pair": "Co–Co", "distance_Å": 5.09, "neighbours": 4, "spins": "opposed", "J_meV": -2.1}, {"pair": "Co–Co", "distance_Å": 5.14, "neighbours": 2, "spins": "opposed", "J_meV": -12.4}]}, "structure": {"cell": {"a": 4.823, "c": 8.557}, "sites": [["Sc", "4f", "1/3", "2/3", 0.0707], ["Co", "6h", 0.8291, 0.6582, 0.25], ["Ir", "2a", 0, 0, 0]], "relaxed_in": "r²SCAN", "starting_structure": "a calculated one from the Alexandria database"}, "ground_state": {"method": "r²SCAN", "program": "dft", "energy_above_hull_meV_per_atom": 26, "magnetic_order": "antiferromagnetic"}, "notes_on_the_results": {"notes": ["In this calculation it is a metal. The moment on Sc (0.22 μB) counts as induced, and not as a spin. Induced moments are by Hirshfeld's partitioning.", "All of one atom's couplings add up to: Co +376 meV. In such a sum each counts as positive where it favours this order. The model fades them out between 12 and 24 Å, and each sum is of the faded ones, though the chief couplings are given whole. In the model, parallel spins lie 25 meV per spin above this order, with the structure held.", "In the model this order is stable against every small turn, so no spiral, canting or other order lies lower.", "Moments this small change their size as they turn, which the model leaves out, so the temperatures may be wrong by a factor of two or more.", "The magnons are from linear spin-wave theory without anisotropy. The higher magnons would be broadened by the electrons' spin flips. The model holds these small moments at a fixed size, so its magnons may be far off.", "The response is on a k-mesh of 600 points, with a smearing of 0.1 eV.", "A metal's distant couplings converge slowly. In our test on 142 metals of up to 16 atoms, by the force theorem, a k-mesh 1.5 times as fine, with the couplings faded out by 36 Å, changed the mean-field temperature by a median 1%. It changed those stiffnesses and magnon speeds that we would give as values by a median 3%, and one in ten by over 14%, and it reversed the order's stability against small turns in 9 of the metals."]}, "run_times": {"this_property": ["r²SCAN single point (12 atoms, 144 k-points, spin-polarised, light settings): 13 s on 4 vCPUs (Intel Xeon).", "r²SCAN single point with exchange couplings (12 atoms, 600 k-points, spin-polarised): 4.5 min on 16 vCPUs (Intel Xeon).", "UppASD, classical Heisenberg Monte Carlo temperature scan with the model's ground state and spin waves (6 spins and 6,030 couplings per cell, supercells of some thousands of spins): 9.1 min on 4 vCPUs (Intel Xeon).", "Together these used 1.8 vCPU-hours."]}}